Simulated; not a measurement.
{"formula": "Mg5InGa6", "space_group": "Immm", "property": "optical response and colour of a metal", "method": {"name": "r²SCAN", "program": "dft", "known_error": "In our tests on 21 metals, its reflectance near 633 nm missed the measured one by 4 percentage points in the median, but by 19 to 28 in copper, TiN and AuAl₂, and in an earlier test by 38 in VN."}, "notes": ["The spectrum is that of independent particles, without local fields or spin–orbit coupling. The free electrons' damping isn't calculated, but taken as 0.1 eV. The transitions between bands are smeared by 0.1 eV, and their lifetimes, which would smooth peaks and dips, are left out.", "A reflectance is a flat surface's at normal incidence, and the colour is that of its mirror reflection in daylight. They and ε are means over polarisations. The film is free-standing and has that mean ε, and the sunlight is AM1.5G. The sphere is far smaller than the wavelength, and a value for a range is a mean over photon energy.", "The lowest plasmon is taken as the first energy at which ε₁ rises through zero with an ε₂ under 2, or under 5 if that zero is sharp. The strongest peak of energy loss can lie far higher. Over 8 eV ε₁ often grazes zero, so the plasmon can be many eV wide, and another zero could have counted. Its energy hasn't been tested against measurement."], "structure": {"cell": {"a": 4.257, "b": 8.266, "c": 12.946}, "sites": [["Mg", "2a", 0, 0, 0], ["Mg", "4i", 0, 0, 0.3379], ["Mg", "4j", 0.5, 0, 0.1686], ["In", "2d", 0.5, 0, 0.5], ["Ga", "4h", 0, 0.2598, 0.5], ["Ga", "8l", 0, 0.2445, 0.1718]], "relaxed_in": "r²SCAN", "starting_structure": "a calculated one from the Alexandria database"}, "values": {"unscreened_plasma_energy_of_free_electrons_eV": 8.68, "least_unscreened_plasma_energy_over_polarisations_eV": 7.8, "polarisation_of_plasmon_and_onset": "along c", "lowest_plasmon_eV": 12.98, "interband_onset_eV": null, "reflectance_percent": {"450 nm": 82, "550 nm": 82, "633 nm": 82, "650 nm": 82}, "permittivity_at_633_nm": {"ε1": -31, "ε2": 25}, "interband_ε2": {"0.5 eV": 110, "0.75 eV": 53, "1 eV": 52, "1.25 eV": 32, "1.5 eV": 24, "2 eV": 23, "3 eV": 9.9, "5 eV": 1.8}, "plasmonic_quality_−ε1/ε2_at_633_nm": 1.2, "colour_CIELAB": {"L*": 93, "a*": 0, "b*": 0, "C*": 0}, "sunlight_absorbed_by_an_opaque_piece_percent": 15, "daylight_through_a_10_nm_film_percent": 13, "width_of_hyperbolic_range_eV": 0.0, "absorption_of_a_small_sphere_in_water_um2_per_um3": {"400 to 700 nm": 6.2, "700 to 1350 nm": 1.8}, "mean_interband_ε2_from_800_to_2500_nm": 48}, "ground_state": {"method": "r²SCAN", "program": "dft", "energy_above_hull_meV_per_atom": 76, "magnetic_order": "none"}, "notes_on_the_results": {"notes": ["The free electrons' plasma energy is 8.68 eV (9.1 along a, 7.8 along b and 9.1 along c). The plasmon is given for light polarised along c, where the crystal conducts best. With the transitions between bands, the lowest plasmon lies at 12.98 eV, where that polarisation's ε₁ rises through zero and ε₂, with the free electrons' part, is 0.08.", "For light polarised along c, the ε₂ of the transitions between bands is already over 1 at 0.3 eV, the lowest energy that is looked at, so no onset is given. A clear window, in which it stays under 1 just above the plasmon, is looked for only where the plasmon lies under 5 eV.", "At 633 nm, by axis, ε is −34 + 18i along a, −21 + 39i along b and −37 + 18i along c. Depending on the polarisation, it reflects 86% along a, 74% along b and 87% along c, a contrast of 14 points by the unrounded values.", "Between 0.5 and 5 eV, a small sphere of it in water absorbs with its most prominent peak at 1.54 eV, where its cross-section for each volume is 3.4 μm² per μm³ and ε is −7.5 + 22i for the polarisation that absorbs most. By 5 eV that cross-section has risen further, to 58. The sphere's plasmon needs ε₁ near −3.5 and a small ε₂."]}, "run_times": {"this_property": ["r²SCAN single point with independent-particle optics (12 atoms, 300 k-points, 150-point k-mesh for the optics, 140 bands, k·p interpolation between the k-points): 2.7 min on 4 vCPUs (AMD EPYC)."]}}